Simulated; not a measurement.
{"series": "CH3CNCH3* → CH3CNCH2* + H*, on the clean faces of conductors", "what_changes": "the face", "about": "These values are gathered from the members' own records, and the series may have further members that aren't given here. A pair of members is compared in the methods that have both. The methods disagree on it if two put it in opposite orders, each by more than any stated margin, and it's otherwise too close to tell if one is within that margin. Signs are counted likewise. A percentage is null where the mean size is within the margin. Agreement between methods doesn't show that they're right.", "quantities": [{"quantity": "the reaction's energy, in eV", "methods_and_checks": ["Plane-wave PAW DFT. rev-vdW-DF2 made the structures and vibrations, from starts that learned potentials proposed, and r²SCAN+rVV10, optB88-vdW and RPBE are single points on those structures. optB88-vdW is close kin to rev-vdW-DF2, so their agreement shows little, and RPBE has no dispersion, so it binds large fragments too weakly. A star marks what is adsorbed. Each fragment is alone in its cell on a clean face, where a film that grows is crowded and rough. Energies are electronic, with no zero-point energy unless they say so. Against 9 binding energies of H, O and small molecules on Ru, Rh and Ir, derived from measurements, the mean absolute error was 0.33 eV (29% of the mean size) in rev-vdW-DF2, 0.49 (43%) in r²SCAN+rVV10, 0.33 (29%) in optB88-vdW and 0.29 (25%) in RPBE. In rev-vdW-DF2, all of them were too strong. RPBE's error is mostly that of NH₃ and two alkanes, which it binds too weakly or not at all. In rev-vdW-DF2, 7 differences between them of over 0.2 eV (0.61 on average) were 25% off, and 100% had the right sign. So rev-vdW-DF2 missed our pass mark (0.2 eV and 25%, with differences under 50% off and 85% right in sign). Trends between faces are barely tested. No measured case had a halogen, a precursor or a large ligand, or was on Mo or a compound."], "members": [{"member": "CoSi₂(110)", "rev-vdW-DF2": 0.4, "r²SCAN+rVV10": 0.26, "optB88-vdW": 0.48, "RPBE": 0.57}, {"member": "IrAl(110)", "rev-vdW-DF2": 0.45, "r²SCAN+rVV10": 0.47, "optB88-vdW": 0.46, "RPBE": 0.6}, {"member": "NiSi(010)", "rev-vdW-DF2": 0.18, "r²SCAN+rVV10": 0.05, "optB88-vdW": 0.23, "RPBE": 0.45}, {"member": "NiSi(111)", "rev-vdW-DF2": 0.07, "r²SCAN+rVV10": -0.06, "optB88-vdW": 0.11, "RPBE": 0.37}, {"member": "RhAl(110)", "rev-vdW-DF2": 0.64, "r²SCAN+rVV10": 0.67, "optB88-vdW": 0.67, "RPBE": 0.89}, {"member": "θ-CuAl₂(001)", "rev-vdW-DF2": 0.32, "r²SCAN+rVV10": 0.32, "optB88-vdW": 0.28, "RPBE": 0.3}, {"member": "θ-CuAl₂(101)", "rev-vdW-DF2": 0.44, "r²SCAN+rVV10": 0.28, "optB88-vdW": 0.47, "RPBE": 0.62}], "agreement": {"margin": 0.05, "all methods but RPBE": {"on_each_member's_sign": {"agree": 5, "disagree": 1, "too_close_to_tell": 1}, "on_each_pair's_order": {"agree": 15, "disagree": 1, "too_close_to_tell": 5}}, "all methods": {"on_each_member's_sign": {"agree": 5, "disagree": 1, "too_close_to_tell": 1}, "on_each_pair's_order": {"agree": 14, "disagree": 3, "too_close_to_tell": 4}}, "r²SCAN+rVV10 against rev-vdW-DF2": {"on_each_member's_sign": {"agree": 5, "disagree": 1, "too_close_to_tell": 1}, "on_each_pair's_order": {"agree": 16, "disagree": 1, "too_close_to_tell": 4}, "mean_difference": -0.0729, "mean_absolute_difference_as_percent_of_the_mean_size": 24.4, "mean_absolute_difference_in_changes_between_members_as_percent_of_their_mean_size": 43.0}, "optB88-vdW against rev-vdW-DF2": {"on_each_member's_sign": {"agree": 7, "disagree": 0}, "on_each_pair's_order": {"agree": 17, "disagree": 0, "too_close_to_tell": 4}, "mean_difference": 0.0286, "mean_absolute_difference_as_percent_of_the_mean_size": 11.2, "mean_absolute_difference_in_changes_between_members_as_percent_of_their_mean_size": 19.0}, "RPBE against rev-vdW-DF2": {"on_each_member's_sign": {"agree": 7, "disagree": 0}, "on_each_pair's_order": {"agree": 16, "disagree": 2, "too_close_to_tell": 3}, "mean_difference": 0.186, "mean_absolute_difference_as_percent_of_the_mean_size": 53.6, "mean_absolute_difference_in_changes_between_members_as_percent_of_their_mean_size": 54.0}}}, {"quantity": "the barrier, as the rise from the reactants to the highest of them, the top and the products, in eV", "methods_and_checks": ["Plane-wave PAW DFT. rev-vdW-DF2 made the structures and vibrations, from starts that learned potentials proposed, and r²SCAN+rVV10, optB88-vdW and RPBE are single points on those structures. optB88-vdW is close kin to rev-vdW-DF2, so their agreement shows little, and RPBE has no dispersion, so it binds large fragments too weakly. A star marks what is adsorbed. Each fragment is alone in its cell on a clean face, where a film that grows is crowded and rough. Energies are electronic, with no zero-point energy unless they say so. Against 15 barriers of small molecules on Ru, Rh, Ir and NiAl, derived from measurements (three are those of functionals that match molecular beams, one of them RPBE), the mean absolute error was 0.41 eV (46% of the mean size) in rev-vdW-DF2, 0.50 (55%) in r²SCAN+rVV10, 0.35 (39%) in optB88-vdW and 0.16 (18%) in RPBE. On average rev-vdW-DF2 put the 7 from the gas 0.56 eV (77%) too low, the 5 splittings on the surface 0.29 eV (31%) too low and the 3 recombinations 0.28 eV (22%) too high. In rev-vdW-DF2, 29 differences between them of over 0.2 eV (0.87 on average) were 58% off, and 86% had the right sign. So rev-vdW-DF2 missed our pass mark (0.2 eV and 25%, with differences under 50% off and 85% right in sign). RPBE met it. Trends between faces are barely tested. No measured case had a halogen, a precursor or a large ligand, or was on Mo or a silicide."], "members": [{"member": "CoSi₂(110)", "rev-vdW-DF2": 1.13, "r²SCAN+rVV10": 1.1, "optB88-vdW": 1.23, "RPBE": 1.31}, {"member": "IrAl(110)", "note": "The top has a second imaginary mode, of 99i cm⁻¹, so a lower structure may lie near.", "rev-vdW-DF2": 1.16, "r²SCAN+rVV10": 1.25, "optB88-vdW": 1.14, "RPBE": 1.19}, {"member": "NiSi(010)", "rev-vdW-DF2": 0.87, "r²SCAN+rVV10": 0.86, "optB88-vdW": 0.93, "RPBE": 1.08}, {"member": "NiSi(111)", "note": "The top moves an atom of the slab by 1.08 Å, so it doesn't simply lie on the face as that was cut.", "rev-vdW-DF2": 1.3, "r²SCAN+rVV10": 1.28, "optB88-vdW": 1.42, "RPBE": 1.5}, {"member": "RhAl(110)", "rev-vdW-DF2": 1.3, "r²SCAN+rVV10": 1.33, "optB88-vdW": 1.34, "RPBE": 1.53}, {"member": "θ-CuAl₂(001)", "rev-vdW-DF2": 0.85, "r²SCAN+rVV10": 0.92, "optB88-vdW": 0.82, "RPBE": 0.92}, {"member": "θ-CuAl₂(101)", "rev-vdW-DF2": 1.05, "r²SCAN+rVV10": 1.13, "optB88-vdW": 1.06, "RPBE": 1.19}], "agreement": {"margin": 0.05, "all methods but RPBE": {"on_each_member's_sign": {"agree": 7, "disagree": 0}, "on_each_pair's_order": {"agree": 16, "disagree": 2, "too_close_to_tell": 3}}, "all methods": {"on_each_member's_sign": {"agree": 7, "disagree": 0}, "on_each_pair's_order": {"agree": 15, "disagree": 2, "too_close_to_tell": 4}}, "r²SCAN+rVV10 against rev-vdW-DF2": {"on_each_member's_sign": {"agree": 7, "disagree": 0}, "on_each_pair's_order": {"agree": 16, "disagree": 0, "too_close_to_tell": 5}, "mean_difference": 0.03, "mean_absolute_difference_as_percent_of_the_mean_size": 4.3, "mean_absolute_difference_in_changes_between_members_as_percent_of_their_mean_size": 27.6}, "optB88-vdW against rev-vdW-DF2": {"on_each_member's_sign": {"agree": 7, "disagree": 0}, "on_each_pair's_order": {"agree": 18, "disagree": 0, "too_close_to_tell": 3}, "mean_difference": 0.04, "mean_absolute_difference_as_percent_of_the_mean_size": 5.0, "mean_absolute_difference_in_changes_between_members_as_percent_of_their_mean_size": 31.9}, "RPBE against rev-vdW-DF2": {"on_each_member's_sign": {"agree": 7, "disagree": 0}, "on_each_pair's_order": {"agree": 17, "disagree": 0, "too_close_to_tell": 4}, "mean_difference": 0.151, "mean_absolute_difference_as_percent_of_the_mean_size": 13.8, "mean_absolute_difference_in_changes_between_members_as_percent_of_their_mean_size": 40.5}}}]}